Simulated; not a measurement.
{"formula": "Ba2BiInSe5", "space_group": "Cmc2_1", "property": "Seebeck coefficient against doping and temperature", "of": {"carriers": "holes"}, "method": {"name": "Boltzmann equation at a constant relaxation time, on r²SCAN's bands with spin–orbit coupling and without rVV10", "program": "The DFT code and BoltzTraP2 26.3.1", "known_error": "In our only tests with gaps over 1 eV in r²SCAN, on three oxides and TiCoSb, whose gaps reach 2.2 eV, it fell short of all 14 measured coefficients, typically by a third. Our checks add no k-points between the lines that a note describes, so a value can occasionally be off by several times what they show, above all where many bands cross near an edge, as in a supercell."}, "notes": ["Each mass is that of one parabolic band with as many holes and the same conductivity or Seebeck coefficient.", "The values without an axis are for grains of all orientations side by side.", "While one sign of carrier conducts, the coefficient depends on how the relaxation time changes with energy, and not on its length. The second set of values has scattering in proportion to the density of states, which in doped crystals missed measurements by more, nearly always falling short, and sometimes had the wrong sign.", "The highest power factor is sought among the dopings of 10¹⁷ to 10²¹ per cm³ that give the coefficient the carriers' own sign, and leave the Fermi level within 0.5 eV of the gap.", "Doping only moves the Fermi level in the static crystal's bands, which is crude at 10²¹ per cm³. Phonon drag and polarons are left out, and whether the crystal can be so doped or so heated isn't calculated."], "caution": "The crystal's structure or ground state is in some doubt; see the notes after the results.", "values": {"net_doping_per_cm3": [1e+18, 1e+19, 1e+20, 1e+21], "seebeck_coefficient_microvolt_per_K": {"300 K": [548, 352, 171, 32], "600 K": [634, 436, 242, 69], "900 K": [677, 483, 286, 103]}, "seebeck_coefficient_with_scattering_by_density_of_states_microvolt_per_K": {"300 K": [464, 272, 116, -13], "600 K": [572, 375, 186, 14], "900 K": [615, 427, 232, 47]}, "seebeck_coefficient_by_axis_microvolt_per_K": {"a": {"300 K": [552, 356, 174, 26], "600 K": [633, 435, 239, 60], "900 K": [668, 477, 280, 92]}, "b": {"300 K": [501, 306, 129, 68], "600 K": [613, 416, 228, 106], "900 K": [683, 490, 297, 137]}, "c": {"300 K": [550, 355, 173, 36], "600 K": [638, 440, 245, 75], "900 K": [685, 488, 291, 110]}}, "conductivity_over_relaxation_time_1e18_per_ohm_m_s": {"300 K": [0.033, 0.33, 3.1, 20], "600 K": [0.026, 0.26, 2.5, 17], "900 K": [0.02, 0.2, 1.9, 13]}, "conductivity_over_relaxation_time_by_axis_1e18_per_ohm_m_s": {"a": {"300 K": [0.048, 0.47, 4.6, 29], "600 K": [0.038, 0.38, 3.7, 23], "900 K": [0.028, 0.28, 2.7, 19]}, "b": {"300 K": [0.0067, 0.064, 0.49, 2.3], "600 K": [0.0039, 0.039, 0.35, 2.3], "900 K": [0.0028, 0.028, 0.27, 2.0]}, "c": {"300 K": [0.045, 0.45, 4.3, 29], "600 K": [0.037, 0.37, 3.5, 24], "900 K": [0.028, 0.28, 2.7, 20]}}, "undoped_seebeck_coefficient_microvolt_per_K": {"600 K": -313, "900 K": -258}, "undoped_seebeck_coefficient_with_scattering_by_density_of_states_microvolt_per_K": {"600 K": -845, "900 K": -557}, "undoped_seebeck_coefficient_by_axis_microvolt_per_K": {"a": {"600 K": -589, "900 K": -478}, "b": {"600 K": -442, "900 K": -258}, "c": {"600 K": 373, "900 K": 356}}, "undoped_conductivity_over_relaxation_time_1e18_per_ohm_m_s": {"600 K": 1.4e-05, "900 K": 0.0019}, "undoped_conductivity_over_relaxation_time_by_axis_1e18_per_ohm_m_s": {"a": {"600 K": 2.7e-05, "900 K": 0.0039}, "b": {"600 K": 2.4e-06, "900 K": 0.00028}, "c": {"600 K": 1.1e-05, "900 K": 0.0014}}, "undoped_carriers_of_each_sign_per_cm3": {"600 K": 190000000000000.0, "900 K": 3.3e+16}, "fermi_level_below_the_valence_band_top_eV": {"300 K": [-0.09, -0.03, 0.04, 0.2], "600 K": [-0.25, -0.13, -0.01, 0.18], "900 K": [-0.44, -0.27, -0.08, 0.14]}, "conductivity_mass_in_electron_masses": {"300 K": [0.85, 0.86, 0.9, 1.4], "600 K": [1.1, 1.1, 1.1, 1.7], "900 K": [1.4, 1.4, 1.5, 2.1]}, "seebeck_mass_in_electron_masses": {"300 K": [1.5, 1.5, 1.6, 1.1], "600 K": [1.5, 1.5, 1.5, 1.2], "900 K": [1.4, 1.4, 1.4, 1.2]}, "highest_power_factor_over_relaxation_time_1e10_W_per_m_K2_s": {"300 K": 9.3, "600 K": 17, "900 K": 20}, "doping_at_that_power_factor_per_cm3": {"300 K": 1e+20, "600 K": 2e+20, "900 K": 3e+20}, "seebeck_coefficient_at_that_power_factor_microvolt_per_K": {"300 K": 152, "600 K": 177, "900 K": 185}, "gap_of_these_bands_eV": 1.33}, "structure": {"cell": {"a": 4.325, "b": 19.093, "c": 13.23}, "sites": [["Ba", "4a", 0, 0.1134, 0], ["Ba", "4a", 0, 0.129, 0.3735], ["Bi", "4a", 0, 0.2163, 0.6632], ["In", "4a", 0, 0.442, 0.2438], ["Se", "4a", 0, 0.045, 0.6322], ["Se", "4a", 0, 0.2847, 0.0177], ["Se", "4a", 0, 0.3125, 0.32], ["Se", "4a", 0, 0.3585, 0.6843], ["Se", "4a", 0, 0.4957, 0.914]], "relaxed_in": "r²SCAN+rVV10", "starting_structure": "a measured one from the Crystallography Open Database"}, "ground_state": {"method": "r²SCAN+rVV10", "program": "dft", "energy_above_hull_meV_per_atom": 0, "magnetic_order": "none"}, "notes_on_the_results": {"notes": ["The bands have a gap of 1.33 eV, against a gap of 1.43 eV without spin–orbit coupling.", "The sums count the calculated bands' states within 1.2 eV of the band edges, with BoltzTraP2's limit on the Fermi function's argument (fd._FD_XMAX) set to 60. For the second set, our script finds the mean squared velocity at each energy in bins of 0.005 meV, on up to eight randomly shifted k-meshes.", "BoltzTraP2 interpolated the bands from 801 k-points that symmetry leaves distinct, and misses further points near the edges by about 1 meV. The crystal's lattice planes lie up to 13.2 Å apart, so each k-point near a band edge was put on a line of 16 across the zone, at right angles to those planes. As a check, the sums were repeated with lines of half as many, and with a Fourier series that is smoother from one line to the next, each time with other random shifts. That changes the given tables of Seebeck coefficients and conductivities by 3% or less, with a coefficient's size taken as at least 86 μV/K and at most 500.", "At 900 K and light doping, the undoped crystal's own electrons and holes shrink the second set's values. Those values then hang on the gap.", "The undoped values hang on the gap, and the coefficient above all on the assumption that electrons and holes have the same relaxation time. At 600 and 900 K they hold only for a perfect crystal, since a real one's defects can outnumber so few carriers. At 300 K so few carriers cross the gap that they aren't given.", "The remaining notes are on the crystal's structure and ground state.", "Spin–orbit coupling narrows the gap in r²SCAN+rVV10 little, if at all. In our tests on such compounds of Pb, Bi or Po, that gap was typically 20 to 30% narrower than HSE06's, which may itself be too wide."]}, "run_times": {"this_property": ["r²SCAN single point, 2 runs (18 atoms): 53 s (20 k-points) and 2.5 min (80 k-points) on 4 vCPUs (Intel Xeon).", "r²SCAN single point with band energies (18 atoms, 20 k-points, bands at 48 k-points): 37 s on 16 vCPUs (AMD EPYC).", "r²SCAN single point with band energies, 2 runs (18 atoms, 20 k-points): 70 s (bands at 6 k-points) and 79 s (bands at 10 k-points) on 4 vCPUs (Intel Xeon).", "r²SCAN+SOC single point with band energies, 3 runs (18 atoms, 20 k-points): from 1.9 min (bands at 26 k-points) to 4.5 min (bands at 131 k-points) on 16 vCPUs, summing to 8.4 min.", "r²SCAN+SOC single point with band energies, 4 runs (18 atoms, 20 k-points): from 4.0 min to 18 min (both of those: bands at 146 k-points) on 16 vCPUs (Intel Xeon), summing to 42 min.", "BoltzTraP2, band interpolation and Boltzmann transport, 3 runs (18 atoms, 36 bands): from 22 s (420 irreducible k-points) to 34 s (801 irreducible k-points) on 4 vCPUs (AMD EPYC), summing to 83 s.", "Together these used 14 vCPU-hours."]}}